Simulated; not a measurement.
{"material": "amorphous Si₉₂Na₈ oxide", "family": "silicate glasses and oxynitrides", "design": {"base": "Si", "second": "Na", "second_percent": 8, "third": null, "third_percent": 0, "fourth": null, "fourth_percent": 0, "nitrogen": 0}, "nominal_atomic_percent": {"Na": 2.78, "O": 65.28, "Si": 31.94}, "method": "One cell of this glass, which learned potentials quenched from the melt and DFT then relaxed. One cell's values scatter about the glass's. Springs kept the hot anions from pairing. So fast a quench leaves more disorder than a real glass has, and the composition may really crystallise or unmix. VASP then calculated the cells in r²SCAN+rVV10 at one k-point, without spin. A cell counts as relaxed if no force is over 0.15 eV/Å. A learned potential proposes how the ions follow a strain or a field, and directions in which it slides are pinned. That can leave one cell's modulus a fifth too high. The moduli are Voigt's averages, an upper bound. Neighbours are counted within 1.32 times the cation's usual distance to its three nearest anions, and their means are over the cations. The mean bond length averages each kind of bond's median. The formation energy is from the elements' crystals and molecules, whose runs had their own cutoff and k-meshes, with no correction. The electrons' responses are plain r²SCAN's. The spectrum is of independent electrons on a finer mesh, with the empty bands raised by HSE06's shift. Tauc's line is fitted where α is 30,000 to 200,000 per cm, and no gap is given where it ends well below the cells' lowest transitions. The index is at 633 nm, from ε∞ in a finite field, with that spectrum's dispersion.", "check_against_measurements": {"summary": "Against measurements on dense films and bulk glasses of oxides and oxynitrides, this method's mean error, and its root-mean-square error in a change, were: density 1% low and 5% (45 cases); Young's modulus 18% low and 21% (29 cases); index 1% high and 3% (34 cases); dielectric constant κ 3% low and 37% (76 cases); Tauc gap 13% low and 23% (31 cases, and 1 with no value). Over amorphous materials of all sorts, they were 1% high and 2% for 50 bond lengths, and 1% high and 13% for 53 coordination numbers. No formation energy or thermal conductivity was compared.", "properties": {"density": {"bar": "met", "least_change_taken_as_resolved": "12%"}, "Young's modulus": {"bar": "missed, with an error in a change of 21% (23% among films), against a bar of 11% and 64% for predicting no change", "least_change_taken_as_resolved": "26%"}, "refractive index": {"bar": "missed, with an error in a change of 4.1% among films, against a bar of 3.5% and 19% for predicting no change", "least_change_taken_as_resolved": "7%"}, "dielectric constant κ": {"bar": "missed, with an error in a change of 37% (45% among films), against a bar of 15% and 90% for predicting no change", "least_change_taken_as_resolved": "57%"}, "Tauc gap": {"bar": "missed, with an error in a change of 23%, against a bar of 9% and 39% for predicting no change", "least_change_taken_as_resolved": "26%"}, "mean bond length": {"bar": "missed, with an error in a change of 2.7% among films, against a bar of 2% and 22% for predicting no change", "least_change_taken_as_resolved": "4%"}, "mean coordination number": {"bar": "missed, with an error in a change of 13% (15% among films), against a bar of 10% and 69% for predicting no change", "least_change_taken_as_resolved": "17%"}}}, "atoms_in_the_cell": {"Na": 4, "O": 66, "Si": 32}, "density_g_per_cm3": 2.134, "youngs_modulus_gpa": 56.327, "mean_coordination": 3.972, "mean_bond_length_angstrom": 1.705, "formation_energy_ev_per_atom": -2.921, "static_dielectric_constant": 4.359, "refractive_index": 1.447, "tauc_gap_ev": 7.144, "bulk_modulus_gpa": 32.905, "shear_modulus_gpa": 23.186, "electronic_dielectric_constant": 2.07, "hse06_gap_between_levels_at_gamma_ev": 5.296, "failures": [], "structure_from_the_learned_potential": {"cubic_cell_side_angstrom": 11.692, "positions_angstrom": {"Na": [[1.883, 10.322, 3.518], [9.574, 5.723, 8.899], [5.024, 1.986, 3.677], [6.923, 11.131, 7.427]], "O": [[7.493, 3.429, 1.706], [7.291, 2.397, 4.216], [9.008, 7.115, 7.439], [11.017, 4.511, 5.536], [3.825, 4.498, 10.192], [10.885, 0.041, 3.761], [6.773, 6.323, 6.213], [8.722, 5.028, 11.681], [1.943, 10.395, 10.776], [4.806, 7.467, 7.452], [4.39, 5.213, 6.338], [0.653, 4.646, 3.316], [0.742, 4.158, 0.811], [8.524, 3.768, 6.081], [2.342, 6.185, 8.878], [9.512, 1.511, 5.396], [11.681, 0.201, 6.184], [4.346, 9.63, 11.624], [8.575, 0.281, 11.394], [11.344, 11.501, 10.222], [9.357, 3.829, 3.556], [8.584, 7.415, 1.26], [10.168, 6.947, 10.861], [11.533, 8.53, 0.639], [11.67, 8.959, 9.691], [1.245, 4.063, 9.986], [8.939, 1.336, 2.523], [2.746, 3.796, 7.874], [5.647, 9.043, 9.454], [4.341, 2.26, 1.599], [10.613, 5.838, 1.624], [1.222, 10.823, 8.242], [2.234, 9.178, 1.404], [4.461, 0.249, 5.491], [4.798, 10.019, 7.132], [6.895, 8.514, 2.933], [7.163, 1.453, 6.744], [6.22, 4.632, 11.235], [11.309, 2.344, 10.904], [2.184, 2.121, 11.594], [9.934, 10.8, 1.573], [8.092, 8.497, 5.315], [5.667, 2.969, 9.251], [5.856, 5.418, 8.624], [4.579, 0.914, 8.118], [6.244, 7.863, 0.287], [7.916, 2.716, 10.879], [3.107, 11.669, 1.075], [9.438, 1.392, 9.242], [3.079, 8.717, 8.881], [1.373, 6.633, 1.775], [6.129, 10.132, 4.901], [3.435, 9.569, 4.769], [1.8, 7.52, 11.038], [8.414, 10.619, 3.727], [0.253, 1.584, 8.411], [9.487, 9.502, 10.969], [2.034, 4.207, 5.417], [8.996, 6.108, 4.911], [4.149, 2.684, 5.999], [2.335, 1.069, 6.836], [4.262, 7.161, 10.555], [6.795, 0.681, 9.544], [7.563, 9.934, 0.922], [0.328, 2.297, 4.617], [4.452, 1.131, 10.783]], "Si": [[11.005, 1.083, 5.014], [2.93, 10.26, 0.353], [9.488, 11.548, 2.94], [5.515, 6.064, 7.15], [0.738, 10.402, 9.714], [5.406, 4.436, 9.841], [3.6, 1.481, 0.489], [7.392, 9.422, 4.207], [0.424, 5.3, 1.888], [3.936, 1.213, 6.665], [2.83, 7.398, 9.811], [8.275, 2.755, 2.967], [0.595, 3.903, 4.741], [5.187, 8.446, 10.918], [8.039, 2.225, 5.739], [3.317, 4.025, 6.38], [0.992, 3.136, 11.294], [9.46, 4.586, 5.026], [8.146, 1.279, 10.224], [8.921, 10.567, 0.34], [10.996, 1.307, 9.7], [4.578, 8.847, 8.2], [10.723, 8.486, 10.914], [2.536, 4.615, 9.231], [7.305, 8.405, 1.38], [9.509, 6.303, 0.559], [5.321, 1.421, 9.459], [4.602, 10.286, 5.475], [8.267, 7.04, 6.075], [0.971, 0.503, 7.421], [1.34, 7.937, 0.833], [7.541, 3.928, 0.166]]}}, "structure_relaxed_by_dft": {"cubic_cell_side_angstrom": 11.678, "positions_angstrom": {"Na": [[1.68, 10.074, 3.638], [9.045, 5.737, 9.055], [5.03, 1.967, 3.666], [6.951, 11.092, 7.435]], "O": [[7.515, 3.443, 1.703], [7.283, 2.395, 4.208], [8.881, 7.151, 7.495], [11.008, 4.474, 5.572], [3.822, 4.496, 10.153], [10.861, 0.015, 3.771], [6.746, 6.294, 6.153], [8.677, 5.059, 11.617], [1.965, 10.387, 10.773], [4.843, 7.484, 7.453], [4.353, 5.228, 6.366], [0.612, 4.659, 3.335], [0.791, 4.127, 0.847], [8.497, 3.757, 6.091], [2.341, 6.186, 8.852], [9.488, 1.501, 5.397], [11.662, 0.204, 6.197], [4.337, 9.577, 11.656], [8.583, 0.286, 11.365], [11.349, 11.489, 10.201], [9.352, 3.836, 3.578], [8.608, 7.424, 1.252], [10.15, 6.941, 10.813], [11.514, 8.518, 0.61], [0.008, 8.952, 9.656], [1.244, 4.075, 9.998], [8.945, 1.342, 2.518], [2.72, 3.776, 7.861], [5.647, 9.066, 9.459], [4.409, 2.269, 1.563], [10.601, 5.792, 1.579], [1.268, 10.829, 8.234], [2.205, 9.183, 1.428], [4.479, 0.259, 5.468], [4.816, 10.029, 7.122], [6.891, 8.489, 2.913], [7.123, 1.438, 6.729], [6.197, 4.614, 11.216], [11.316, 2.334, 10.916], [2.22, 2.116, 11.56], [9.925, 10.779, 1.56], [8.07, 8.49, 5.303], [5.671, 2.972, 9.208], [5.892, 5.423, 8.609], [4.572, 0.909, 8.101], [6.263, 7.826, 0.267], [7.919, 2.722, 10.86], [3.144, 11.669, 1.069], [9.455, 1.409, 9.223], [3.086, 8.722, 8.865], [1.357, 6.63, 1.775], [6.092, 10.099, 4.856], [3.383, 9.572, 4.81], [1.829, 7.519, 11.031], [8.388, 10.603, 3.704], [0.294, 1.601, 8.412], [9.481, 9.496, 10.918], [2.036, 4.173, 5.395], [9.027, 6.115, 4.963], [4.176, 2.696, 5.993], [2.348, 1.08, 6.794], [4.281, 7.142, 10.507], [6.812, 0.689, 9.511], [7.556, 9.919, 0.891], [0.31, 2.281, 4.595], [4.476, 1.12, 10.75]], "Si": [[10.981, 1.069, 5.016], [2.933, 10.252, 0.381], [9.474, 11.529, 2.927], [5.513, 6.068, 7.135], [0.77, 10.397, 9.702], [5.4, 4.434, 9.811], [3.637, 1.481, 0.472], [7.372, 9.403, 4.187], [0.429, 5.285, 1.888], [3.953, 1.219, 6.642], [2.838, 7.395, 9.787], [8.282, 2.76, 2.97], [0.586, 3.884, 4.741], [5.19, 8.43, 10.91], [8.014, 2.214, 5.737], [3.307, 4.016, 6.374], [1.016, 3.127, 11.294], [9.455, 4.578, 5.059], [8.159, 1.287, 10.198], [8.918, 10.552, 0.316], [11.012, 1.315, 9.694], [4.589, 8.863, 8.196], [10.718, 8.476, 10.862], [2.517, 4.614, 9.21], [7.31, 8.39, 1.364], [9.508, 6.303, 0.53], [5.335, 1.42, 9.426], [4.588, 10.282, 5.467], [8.232, 7.042, 6.083], [0.995, 0.518, 7.412], [1.336, 7.933, 0.83], [7.527, 3.928, 0.161]]}}, "run_times": ["melt and quench on the learned potential PET-MAD-S 1.6 (with VASP's single points, to correct its pressure), 5 runs (99 to 102 atoms): 5,640 to 6,461 s each on 4 vCPUs (AMD EPYC, Intel Xeon).", "r²SCAN+rVV10 relaxation in VASP, 6 runs (99 to 102 atoms): 532 to 1,196 s each on 16 vCPUs (AMD EPYC, Intel Xeon).", "r²SCAN response to a field in VASP, 4 runs (99 to 102 atoms): 819 to 2,212 s each on 16 vCPUs (AMD EPYC, Intel Xeon).", "r²SCAN response to a field in VASP (again, by damped steps, as the Born charges had missed their sum rule), 2 runs (99 atoms): 817 to 1,059 s each on 16 vCPUs (Intel Xeon).", "r²SCAN+rVV10 force constants in VASP, 4 runs (99 to 102 atoms): 806 to 1,652 s each on 16 vCPUs (AMD EPYC).", "r²SCAN+rVV10 elastic constants in VASP, 6 runs (99 to 102 atoms): 1,448 to 2,539 s each on 16 vCPUs (AMD EPYC, Intel Xeon).", "HSE06 levels in VASP, 4 runs (99 to 102 atoms): 99 to 182 s each on 16 vCPUs (AMD EPYC, Intel Xeon).", "r²SCAN optical spectrum in VASP, 4 runs (99 to 102 atoms): 503 to 611 s each on 16 vCPUs (AMD EPYC).", "melt and quench on the learned potential PET-MAD-S 1.6 (102 atoms): 3,331 s on 4 vCPUs (Intel Xeon)."]}